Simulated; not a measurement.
{"formula": "CsBaMg2F7", "space_group": "P4/mmm", "property": "relaxed structure and formation energy", "method": {"name": "r²SCAN", "program": "dft", "known_error": "On oxides and halides in our tests, it missed measured formation enthalpies by 0.07 eV per atom and volumes by 1% on average. Its competing phases and elements may have used any of our builds. Put on one zero, their energies agreed within 0.13 meV per atom in nine of ten, but about one magnetic run in fifty ended in another state."}, "notes": ["A learned potential took the relaxation's first steps, and DFT finished it. No distortion of lower symmetry was looked for, except any that an order of spins or orbitals brings, so the crystal may be unstable against one.", "The hull is built from a list of measured and predicted phases of these elements, in the same method. Most of those were relaxed by a learned potential and then loosely by DFT, which in a few left the potential's cell as it was.", "A label such as F1 counts that element's sites, in the structure's order.", "The formation energy is relative to bcc Cs, bcc Ba, hcp Mg and F₂ molecules.", "Our list of phases has no other structure of this formula, so none was compared.", "The gap of a halide in r²SCAN is typically 25 to 35% too narrow, by our tests."], "structure": {"cell": {"a": 3.936, "c": 11.327}, "sites": [["Cs", "1a", 0, 0, 0], ["Ba", "1b", 0, 0, 0.5], ["Mg", "2h", 0.5, 0.5, 0.2944], ["F", "1d", 0.5, 0.5, 0.5], ["F", "2h", 0.5, 0.5, 0.1313], ["F", "4i", 0, 0.5, 0.3314]], "relaxed_in": "r²SCAN", "before_relaxation": {"source": "a calculated one from the Alexandria database", "space_group": "P4/mmm", "cell": {"a": 3.981, "c": 11.575}, "sites": [["Cs", "1a", 0, 0, 0], ["Ba", "1b", 0, 0, 0.5], ["Mg", "2h", 0.5, 0.5, 0.2926], ["F", "1d", 0.5, 0.5, 0.5], ["F", "2h", 0.5, 0.5, 0.1307], ["F", "4i", 0, 0.5, 0.331]]}}, "values": {"formation_energy_eV_per_atom": -3.758, "energy_above_hull_meV_per_atom": 29, "cohesive_energy_eV_per_atom": 4.88, "band_gap_eV": 7.14, "gap_is_direct": false, "least_direct_gap_eV": 7.19, "density_g_per_cm3": 4.28, "volume_Å3_per_atom": 15.95, "magnetic_order": "none", "dimensions_of_bonding": 3, "is_polar": false, "nearest_neighbours_Å": {"Mg–F": 1.85, "Ba–F": 2.74, "Cs–F": 3.16}, "neighbours": {"Cs": "8 F at 3.16 Å [distorted CsF₈ cube]", "Ba": "12 F (8 at 2.74 and 4 at 2.78 Å) [BaF₁₂ cuboctahedron]", "Mg": "6 F (1 at 1.85, 4 at 2.01 and 1 at 2.33 Å) [MgF₆ octahedron, uneven bonds, angles 78 to 102°]", "F1": "2 Mg at 2.33 Å (180° apart) and 4 Ba at 2.78 Å", "F2": "1 Mg at 1.85 Å and 4 Cs at 3.16 Å", "F3": "2 Mg at 2.01 Å (156° apart) and 2 Ba at 2.74 Å"}, "shortest_distances_of_other_pairs_Å": {"Ba–Mg": 3.63, "Cs–Cs": 3.94, "Ba–Ba": 3.94, "Mg–Mg": 3.94}, "lowest_mixture_of_other_formulas": [{"formula": "Ba2Mg3F10", "space_group": "C2/m", "share_of_atoms": 0.568, "formation_energy_eV_per_atom": -3.988, "structure_is_from": "the Materials Project"}, {"formula": "Cs4Mg3F10", "space_group": "Cmce", "share_of_atoms": 0.386, "formation_energy_eV_per_atom": -3.444, "structure_is_from": "the Materials Project"}, {"formula": "BaF2", "space_group": "Fm-3m", "share_of_atoms": 0.045, "formation_energy_eV_per_atom": -4.183, "structure_is_from": "the Materials Project"}], "energy_above_that_mixture_meV_per_atom": 29}, "notes_on_the_results": {"notes": ["Through its 12 F, Ba shares faces with 4 Ba and 8 Mg, and corners with 4 Ba. Through its 6 F, Mg shares faces with 4 Ba, and corners with 5 Mg (Mg–F–Mg 156 to 180°). That count leaves out Cs.", "No moments survive from a start with parallel spins.", "The band gap is indirect, from M to Γ. The least direct gap lies at Γ."]}, "run_times": {"relaxation_and_ground_state": ["The learned potential PET-MAD, first guess at the structure, which DFT may not use (11 atoms): 11 s on 4 vCPUs (AMD EPYC).", "r²SCAN single point, 2 runs (11 atoms): 13 s (50 k-points, spin-polarised) and 16 s (256 k-points) on 4 vCPUs (Intel Xeon).", "r²SCAN relaxation (11 atoms, 50 k-points, 5 steps): 14 s on 4 vCPUs (Intel Xeon).", "r²SCAN single point with band energies, 2 runs (11 atoms, 50 k-points): 10 s (bands at 14 k-points) and 16 s (bands at 44 k-points) on 4 vCPUs (Intel Xeon).", "Together these used 5.3 vCPU-minutes."]}}